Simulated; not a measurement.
{"series": "Wet etching of Si(NH₂)₃–NHSiF₃, with 3 further water molecules", "what_changes": "the etchant", "about": "These values are gathered from the members' own records, and the series may have further members that aren't given here. A pair of members is compared in the methods that have both. The methods disagree on it if two put it in opposite orders, each by more than any stated margin, and it's otherwise too close to tell if one is within that margin. Signs are counted likewise. A percentage is null where the mean size is within the margin. Agreement between methods doesn't show that they're right.", "quantities": [{"quantity": "the free-energy barrier at 25 °C, in kJ/mol, as the largest rise from the separate reactants, their complex or an intermediate", "methods_and_checks": ["Each cluster is a free molecule, whose name gives the bond that breaks after a dash, or as atoms 1 and 2 of its SMILES, and one step's rate isn't a film's etch rate. The functionals' values are def2-TZVPD single points by PySCF 2.15.1, in SMD water unless another continuum is named, on B3LYP-D4's structures, which a learned potential proposed, and with B3LYP-D4's vibrations. Any CCSD(T) is Psi4 1.11's DLPNO, with MP2's correction to the basis limit and ωB97M-V's solvation. The separate reactants are the cluster alone, and the etchant with its waters, each at 1 mol/L but for water, which is pure. Every method's barrier is along the path whose top is the lowest found by ωB97M-V, though it may start from a minimum beside that path, and every method's highest free energy is on that same path, which needn't be the lowest by the other methods. These calculations missed their check against measurements. ωB97M-V's barriers are 13 kJ/mol (17%) off on average for molecules in water, and order 49 of 53 clearly different pairs rightly, but its differences are about as far off as the measured ones are large. Against films' etch rates it's 27 kJ/mol (30%) off for Si, Ge and their compounds, and 44 (54%) too low for metals' oxides. It orders only 24 of 35 clear pairs of films rightly, and wrongly makes nitride faster than silica in dilute HF, and Ge slower than Si in H₂O₂.", {"for": ["OH⁻", "H₃O⁺ (hydrolysis)", "water, helped by H₃PO₄"], "about": "Water's own path also runs in such a bath, so a barrier above water's doesn't mean that this etchant slows the step."}, {"for": ["HF with H₃O⁺"], "about": "The etchant's parts start together, and the cost of bringing them together from a dilute bath is left out."}]}, {"quantity": "the path's highest free energy above the separate reactants at 25 °C, in kJ/mol", "methods_and_checks": ["Each cluster is a free molecule, whose name gives the bond that breaks after a dash, or as atoms 1 and 2 of its SMILES, and one step's rate isn't a film's etch rate. The functionals' values are def2-TZVPD single points by PySCF 2.15.1, in SMD water unless another continuum is named, on B3LYP-D4's structures, which a learned potential proposed, and with B3LYP-D4's vibrations. Any CCSD(T) is Psi4 1.11's DLPNO, with MP2's correction to the basis limit and ωB97M-V's solvation. The separate reactants are the cluster alone, and the etchant with its waters, each at 1 mol/L but for water, which is pure. Every method's barrier is along the path whose top is the lowest found by ωB97M-V, though it may start from a minimum beside that path, and every method's highest free energy is on that same path, which needn't be the lowest by the other methods. These calculations missed their check against measurements. ωB97M-V's barriers are 13 kJ/mol (17%) off on average for molecules in water, and order 49 of 53 clearly different pairs rightly, but its differences are about as far off as the measured ones are large. Against films' etch rates it's 27 kJ/mol (30%) off for Si, Ge and their compounds, and 44 (54%) too low for metals' oxides. It orders only 24 of 35 clear pairs of films rightly, and wrongly makes nitride faster than silica in dilute HF, and Ge slower than Si in H₂O₂.", {"for": ["OH⁻", "H₃O⁺ (hydrolysis)", "water, helped by H₃PO₄"], "about": "Water's own path also runs in such a bath, so a barrier above water's doesn't mean that this etchant slows the step."}, {"for": ["HF with H₃O⁺"], "about": "The etchant's parts start together, and the cost of bringing them together from a dilute bath is left out."}], "members": [{"member": "water", "ωB97M-V": 82.4, "PBE0-D3(BJ)": 78.1, "r²SCAN-D4": 70.2, "LC-ωPBE-D3(BJ)": 79.9, "ωB97M-V in C-PCM": 87.5}, {"member": "OH⁻", "ωB97M-V": 68.2, "PBE0-D3(BJ)": 67.5, "r²SCAN-D4": 61.8, "LC-ωPBE-D3(BJ)": 73.2, "ωB97M-V in C-PCM": 72.2}, {"member": "H₃O⁺ (hydrolysis)", "ωB97M-V": 4.6, "PBE0-D3(BJ)": 4.1, "r²SCAN-D4": 3.3, "LC-ωPBE-D3(BJ)": 5.4, "ωB97M-V in C-PCM": 3.6}, {"member": "HF", "ωB97M-V": 31.7, "PBE0-D3(BJ)": 34.3, "r²SCAN-D4": 21.5, "LC-ωPBE-D3(BJ)": 32.0, "ωB97M-V in C-PCM": 38.1}, {"member": "F⁻", "ωB97M-V": 79.1, "PBE0-D3(BJ)": 76.8, "r²SCAN-D4": 70.6, "LC-ωPBE-D3(BJ)": 91.5, "ωB97M-V in C-PCM": 79.1}, {"member": "HF₂⁻", "ωB97M-V": 54.9, "PBE0-D3(BJ)": 53.6, "r²SCAN-D4": 44.3, "LC-ωPBE-D3(BJ)": 58.2, "ωB97M-V in C-PCM": 65.3}, {"member": "HF with H₃O⁺", "ωB97M-V": -16.0, "PBE0-D3(BJ)": -14.9, "r²SCAN-D4": -17.9, "LC-ωPBE-D3(BJ)": -16.7, "ωB97M-V in C-PCM": -16.7}, {"member": "H₃PO₄", "ωB97M-V": 22.1, "PBE0-D3(BJ)": 20.7, "r²SCAN-D4": 14.6, "LC-ωPBE-D3(BJ)": 19.4, "ωB97M-V in C-PCM": 43.7}, {"member": "water, helped by H₃PO₄", "ωB97M-V": 14.3, "PBE0-D3(BJ)": 12.1, "r²SCAN-D4": 9.7, "LC-ωPBE-D3(BJ)": 9.1, "ωB97M-V in C-PCM": 29.7}], "agreement": {"margin": 4.0, "all methods": {"on_each_member's_sign": {"agree": 8, "disagree": 0, "too_close_to_tell": 1}, "on_each_pair's_order": {"agree": 33, "disagree": 2, "too_close_to_tell": 1}}, "PBE0-D3(BJ) against ωB97M-V": {"on_each_member's_sign": {"agree": 9, "disagree": 0}, "on_each_pair's_order": {"agree": 35, "disagree": 0, "too_close_to_tell": 1}, "mean_difference": -1.0, "mean_absolute_difference_as_percent_of_the_mean_size": 4.4, "mean_absolute_difference_in_changes_between_members_as_percent_of_their_mean_size": 5.5}, "r²SCAN-D4 against ωB97M-V": {"on_each_member's_sign": {"agree": 8, "disagree": 0, "too_close_to_tell": 1}, "on_each_pair's_order": {"agree": 35, "disagree": 0, "too_close_to_tell": 1}, "mean_difference": -7.02, "mean_absolute_difference_as_percent_of_the_mean_size": 16.9, "mean_absolute_difference_in_changes_between_members_as_percent_of_their_mean_size": 11.0}, "LC-ωPBE-D3(BJ) against ωB97M-V": {"on_each_member's_sign": {"agree": 9, "disagree": 0}, "on_each_pair's_order": {"agree": 34, "disagree": 0, "too_close_to_tell": 2}, "mean_difference": 1.19, "mean_absolute_difference_as_percent_of_the_mean_size": 8.8, "mean_absolute_difference_in_changes_between_members_as_percent_of_their_mean_size": 14.1}, "ωB97M-V in C-PCM against ωB97M-V": {"on_each_member's_sign": {"agree": 8, "disagree": 0, "too_close_to_tell": 1}, "on_each_pair's_order": {"agree": 34, "disagree": 1, "too_close_to_tell": 1}, "mean_difference": 6.8, "mean_absolute_difference_as_percent_of_the_mean_size": 17.3, "mean_absolute_difference_in_changes_between_members_as_percent_of_their_mean_size": 21.4}}}, {"quantity": "the free energy of the whole reaction with the neutral reagent, between separate molecules with no explicit water at 25 °C, in kJ/mol", "methods_and_checks": ["Each cluster is a free molecule, whose name gives the bond that breaks after a dash, or as atoms 1 and 2 of its SMILES, and one step's rate isn't a film's etch rate. The functionals' values are def2-TZVPD single points by PySCF 2.15.1, in SMD water unless another continuum is named, on B3LYP-D4's structures, which a learned potential proposed, and with B3LYP-D4's vibrations. Any CCSD(T) is Psi4 1.11's DLPNO, with MP2's correction to the basis limit and ωB97M-V's solvation. The separate reactants are the cluster alone, and the etchant with its waters, each at 1 mol/L but for water, which is pure.", "Against eight measured equilibria, ωB97M-V's net reactions are 28 kJ/mol (109%) too favourable for the four in which HF replaces a borate's OH, and 6 (47%) off on average for the rest.", {"for": ["HF"], "about": "Against the NBS tables (Wagman et al., J. Phys. Chem. Ref. Data 11, Suppl. 2, 1982), ωB97M-V in SMD hydrates a lone HF 14 kJ/mol (43%) too weakly, and a water 4 kJ/mol (16%) too strongly, which by itself makes the side with HF too high."}], "members": [{"member": "water", "ωB97M-V": -38.8, "PBE0-D3(BJ)": -36.0, "r²SCAN-D4": -40.6, "LC-ωPBE-D3(BJ)": -35.6, "CCSD(T)": -38.8, "ωB97M-V in C-PCM": -42.6}, {"member": "HF", "ωB97M-V": -84.9, "PBE0-D3(BJ)": -80.5, "r²SCAN-D4": -87.7, "LC-ωPBE-D3(BJ)": -81.5, "CCSD(T)": -83.6, "ωB97M-V in C-PCM": -85.7}, {"member": "H₃PO₄", "note": "The form of N[Si](N)(N)OP(=O)(O)O that is used has NH₃(Si) and O(P) in place of the named form's NH₂(Si) and OH(P), since none was found that is clearly lower by ωB97M-V.", "ωB97M-V": -73.4, "PBE0-D3(BJ)": -75.8, "r²SCAN-D4": -78.3, "LC-ωPBE-D3(BJ)": -78.3, "CCSD(T)": -73.6, "ωB97M-V in C-PCM": -64.0}], "agreement": {"margin": 4.0, "all methods": {"on_each_member's_sign": {"agree": 3, "disagree": 0}, "on_each_pair's_order": {"agree": 2, "disagree": 0, "too_close_to_tell": 1}}, "PBE0-D3(BJ) against ωB97M-V": {"on_each_member's_sign": {"agree": 3, "disagree": 0}, "on_each_pair's_order": {"agree": 3, "disagree": 0}, "mean_difference": 1.6, "mean_absolute_difference_as_percent_of_the_mean_size": 4.9, "mean_absolute_difference_in_changes_between_members_as_percent_of_their_mean_size": 14.8}, "r²SCAN-D4 against ωB97M-V": {"on_each_member's_sign": {"agree": 3, "disagree": 0}, "on_each_pair's_order": {"agree": 3, "disagree": 0}, "mean_difference": -3.17, "mean_absolute_difference_as_percent_of_the_mean_size": 4.8, "mean_absolute_difference_in_changes_between_members_as_percent_of_their_mean_size": 6.7}, "LC-ωPBE-D3(BJ) against ωB97M-V": {"on_each_member's_sign": {"agree": 3, "disagree": 0}, "on_each_pair's_order": {"agree": 2, "disagree": 0, "too_close_to_tell": 1}, "mean_difference": 0.567, "mean_absolute_difference_as_percent_of_the_mean_size": 5.8, "mean_absolute_difference_in_changes_between_members_as_percent_of_their_mean_size": 18.0}, "CCSD(T) against ωB97M-V": {"on_each_member's_sign": {"agree": 3, "disagree": 0}, "on_each_pair's_order": {"agree": 3, "disagree": 0}, "mean_difference": 0.367, "mean_absolute_difference_as_percent_of_the_mean_size": 0.8, "mean_absolute_difference_in_changes_between_members_as_percent_of_their_mean_size": 3.3}, "ωB97M-V in C-PCM against ωB97M-V": {"on_each_member's_sign": {"agree": 3, "disagree": 0}, "on_each_pair's_order": {"agree": 3, "disagree": 0}, "mean_difference": 1.6, "mean_absolute_difference_as_percent_of_the_mean_size": 7.1, "mean_absolute_difference_in_changes_between_members_as_percent_of_their_mean_size": 28.6}}}]}